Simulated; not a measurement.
{"formula": "ScMgAg", "space_group": "Pnma", "property": "electric field gradients and quadrupole couplings", "method": {"name": "r²SCAN", "program": "dft", "known_error": "In our tests on 74 crystals, 83 quadrupole couplings of various elements lay typically 10% from the measured ones, and within 25% four times in five, though small ones can be far off."}, "notes": ["The gradients are for atoms at rest. Vzz is the tensor's principal value of largest size. A coupling is the size of eQVzz/h, for the isotope's tabulated quadrupole moment Q (Stone, IAEA, INDC(NDS)-0833, 2021)."], "caution": "Some of these results are doubtful; see the notes after them.", "values": {"sites": {"Sc": {"Vzz_1e21_V_per_m2": 1.81, "asymmetry": 0.71, "Vzz_axis": "towards a neighbouring Ag", "isotope": "45Sc", "quadrupole_coupling_size_MHz": 9.65, "highest_NQR_line_MHz": 1.96}, "Mg": {"Vzz_1e21_V_per_m2": 1.02, "asymmetry": 0.47, "isotope": "25Mg", "quadrupole_coupling_size_MHz": 4.9, "highest_NQR_line_MHz": 1.41}, "Ag": {"Vzz_1e21_V_per_m2": 8.5, "asymmetry": 0.9}}}, "structure": {"cell": {"a": 6.526, "b": 4.552, "c": 8.367}, "sites": [["Sc", "4c", 0.0389, 0.25, 0.1851], ["Mg", "4c", 0.1512, 0.25, 0.555], ["Ag", "4c", 0.2375, 0.25, 0.875]], "relaxed_in": "r²SCAN", "starting_structure": "a calculated one from the Alexandria database"}, "ground_state": {"method": "r²SCAN", "program": "dft", "energy_above_hull_meV_per_atom": 24, "magnetic_order": "none"}, "notes_on_the_results": {"notes": ["At Mg and Ag, a coarser mesh of k-points may change the gradient by up to a quarter, or by 0.04 × 10²¹ V/m² where it is small.", "Where the asymmetry is near 1, Vzz's sign and axis say little.", "The remaining notes are on the crystal's structure and ground state.", "Another structure of this formula, one built by analogy with a form of YMgAg, in space group P-62m, lies 17 meV per atom below the crystal."]}, "run_times": {"this_property": ["r²SCAN single point with electric field gradients, 2 runs (12 atoms): 11 s (360 k-points) and 25 s (768 k-points) on 16 vCPUs (Intel Xeon)."]}}